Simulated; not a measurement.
{"formula": "Tm5Ge3C", "space_group": "P6_3/mcm", "property": "plasma frequency and Fermi velocity", "method": {"name": "r²SCAN", "program": "Our DFT code and BoltzTraP2 26.3.1", "known_error": "In our tests on 28 metals, its plasma frequencies missed the measured ones by 13% in the median and were mostly too high, most of all in the magnets Fe and FeSn, at 1.7 and 2.6 times the measured."}, "notes": ["BoltzTraP2 interpolated the bands from 330 irreducible k-points. The sums over the Fermi surface are at 300 K, without spin–orbit coupling. The plasma frequency is Drude's, unscreened. All electrons are taken to have one mean free path λ, which isn't calculated. Correlations that make electrons heavier are left out.", "The remaining notes are on the crystal's structure and ground state.", "Tm is calculated as trivalent, with its 4f electrons held in the core, so their moment and levels are left out. Its PAW file is pslibrary's, regenerated with an added f projector that was set by agreement with VASP."], "structure": {"cell": {"a": 8.309, "c": 6.37}, "sites": [["Tm", "4d", "1/3", "2/3", 0], ["Tm", "6g", 0.2197, 0, 0.25], ["Ge", "6g", 0.5896, 0, 0.25], ["C", "2b", 0, 0, 0]], "relaxed_in": "r²SCAN", "starting_structure": "a calculated one from the Materials Project"}, "values": {"plasma_frequency_eV": 2.03, "rms_fermi_velocity_1e5_m_per_s": 2.26, "resistivity_times_mean_free_path_1e-16_ohm_m2": 29.5, "lowest_plasma_frequency_eV": 1.26, "highest_plasma_frequency_eV": 3.03, "resistivity_times_mean_free_path_along_best_axis_1e-16_ohm_m2": 14.5, "resistivity_times_mean_free_path_along_worst_axis_1e-16_ohm_m2": 61.6}, "ground_state": {"method": "r²SCAN", "program": "our DFT code", "energy_above_hull_meV_per_atom": 1, "magnetic_order_without_4f_moments": "none"}, "notes_on_the_results": {"notes": ["The plasma frequency is 1.26 eV in the ab plane and 3.03 along c, with a root mean square of 2.03. On their own k-mesh, these sums have 0.65 states per eV and atom at the Fermi level.", "The resistivity times λ is 61.6 × 10⁻¹⁶ Ω m² in the ab plane and 14.5 along c, with a harmonic mean of 29.5."]}, "run_times": {"this_property": ["Our DFT code, r²SCAN single point with band energies, 7 runs (18 atoms, 150 k-points): from 10 s (bands at 35 k-points) to 41 s (bands at 320 k-points) on 16 vCPUs (AMD EPYC), summing to 3.6 min.", "BoltzTraP2, band interpolation and Boltzmann transport, 4 runs (18 atoms): from 2 s (8 bands, 60 irreducible k-points) to 4 s (9 bands, 330 irreducible k-points) on 4 vCPUs (Intel Xeon), summing to 12 s.", "Together these used 58 vCPU-minutes."]}}